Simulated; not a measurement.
{"material": "amorphous Sb₂₉Ge₂₆Te₄₀Se₅", "family": "selector and phase-change alloys", "design": {"base": "Te", "second": "Se", "second_percent": 5, "third": "Sb", "third_percent": 29, "fourth": "Ge", "fourth_percent": 26}, "nominal_atomic_percent": {"Ge": 26.0, "Sb": 29.0, "Se": 5.0, "Te": 40.0}, "method": "One cell of this glass, which learned potentials quenched from the melt and DFT then relaxed. One cell's values scatter about the glass's. The melts were cooled under a load, which was chosen to bring six trial glasses near their measured densities. So fast a quench leaves more disorder than a real glass has, and the composition may really crystallise or unmix. VASP then calculated the cells in r²SCAN+rVV10 at one k-point, without spin. A cell counts as relaxed if no force is over 0.15 eV/Å. A learned potential proposes how the ions follow a strain or a field, and directions in which it slides are pinned. That can leave one cell's modulus a fifth too high. The moduli are Voigt's averages, an upper bound. Neighbours are counted within 0.4 Å of the sum of their covalent radii but not across four-membered rings, and their means are over the atoms. The mean bond length averages each kind of bond's median. The formation energy is from the elements' crystals and molecules, whose runs had their own cutoff and k-meshes, with no correction. The electrons' responses are plain r²SCAN's. The spectrum is of independent electrons on a finer mesh, with the empty bands raised by HSE06's shift. Tauc's line is fitted where α is 100,000 to 400,000 per cm. The index is at 1550 nm, from that spectrum alone. The index leaves out the defects' absorption, below the Tauc gap or under 0.25 eV in r²SCAN. A nearly gapless cell's index can be a fifth from the others'.", "check_against_measurements": {"summary": "Against measurements on chalcogenide films and glasses, this method's mean error, and its root-mean-square error in a change, were: density 3% low and 4% (32 cases, and 1 with no value); Young's modulus 14% low and 20% (32 cases); index 7% high and 11% (18 cases); dielectric constant κ 4% high and 24% (8 cases, and 2 with no value); Tauc gap 22% low and 29% (27 cases). Over amorphous materials of all sorts, they were 1% high and 2% for 50 bond lengths, and 1% high and 13% for 53 coordination numbers. Between like materials the Tauc gap did no better than predicting no change. There were too few cases to judge dielectric constant κ. No formation energy or thermal conductivity was compared.", "properties": {"density": {"bar": "met", "least_change_taken_as_resolved": "10%"}, "Young's modulus": {"bar": "missed, with an error in a change of 20%, against a bar of 13% and 44% for predicting no change", "least_change_taken_as_resolved": "22%"}, "refractive index": {"bar": "missed, with an error in a change of 11%, against a bar of 3.5% and 22% for predicting no change", "least_change_taken_as_resolved": "13%"}, "mean bond length": {"bar": "missed, with an error in a change of 2.7% among films, against a bar of 2% and 22% for predicting no change", "least_change_taken_as_resolved": "4%"}, "mean coordination number": {"bar": "missed, with an error in a change of 13% (15% among films), against a bar of 10% and 69% for predicting no change", "least_change_taken_as_resolved": "17%"}}, "failed": {"Tauc gap, between like materials": "an error in a change of 29%, against a bar of 9% and 24% for predicting no change"}}, "atoms_in_the_cell": {"Ge": 27, "Sb": 30, "Se": 5, "Te": 41}, "density_g_per_cm3": 5.684, "youngs_modulus_gpa": 28.645, "mean_coordination": 2.874, "mean_bond_length_angstrom": 2.779, "formation_energy_ev_per_atom": 0.044, "bulk_modulus_gpa": 21.81, "shear_modulus_gpa": 11.18, "failures": [], "structure_from_the_learned_potential": {"cubic_cell_side_angstrom": 14.708, "positions_angstrom": {"Ge": [[7.961, 12.104, 12.736], [4.662, 5.697, 4.214], [6.531, 7.904, 2.045], [12.781, 5.41, 10.705], [3.48, 14.371, 6.165], [6.081, 5.33, 14.329], [10.065, 9.051, 10.293], [14.004, 14.177, 6.681], [10.675, 9.22, 6.644], [10.944, 0.084, 14.087], [14.558, 13.253, 8.909], [5.547, 1.91, 5.585], [6.523, 13.612, 9.565], [9.402, 8.572, 14.502], [2.343, 14.338, 11.723], [7.565, 2.224, 9.261], [7.719, 8.175, 4.228], [1.62, 9.408, 0.318], [6.093, 3.697, 3.862], [2.156, 1.553, 14.701], [13.208, 13.222, 4.542], [5.247, 12.179, 13.47], [1.224, 12.253, 12.473], [2.633, 5.116, 5.5], [6.092, 12.81, 3.636], [7.505, 0.969, 1.952], [10.946, 10.414, 3.156]], "Sb": [[5.74, 9.572, 9.776], [8.746, 4.228, 3.428], [0.293, 5.368, 13.764], [14.016, 2.917, 0.264], [2.082, 12.246, 3.211], [13.737, 10.714, 8.4], [13.685, 7.054, 5.089], [3.342, 3.583, 11.72], [2.437, 8.758, 2.807], [7.962, 4.647, 10.474], [6.126, 10.344, 6.98], [9.849, 6.657, 4.553], [10.272, 4.341, 14.318], [5.973, 7.625, 12.619], [1.124, 2.355, 8.294], [12.941, 0.3, 10.196], [10.479, 13.402, 10.247], [2.314, 14.448, 9.038], [12.452, 4.638, 1.991], [10.829, 5.194, 7.231], [3.591, 9.553, 5.885], [9.737, 2.877, 5.783], [13.652, 11.959, 1.002], [13.289, 9.703, 11.073], [4.166, 6.69, 1.801], [1.502, 10.042, 11.001], [13.386, 4.339, 6.165], [0.921, 6.382, 7.148], [10.764, 12.452, 1.363], [0.21, 6.182, 2.603]], "Se": [[7.936, 6.182, 1.037], [11.28, 11.39, 7.856], [0.963, 1.395, 12.515], [4.392, 10.524, 2.989], [2.909, 3.978, 14.269]], "Te": [[9.918, 1.764, 1.246], [10.306, 10.977, 13.371], [8.861, 14.675, 12.319], [12.006, 2.487, 12.94], [10.784, 3.766, 9.799], [1.943, 11.966, 6.102], [14.706, 14.439, 2.765], [12.942, 7.572, 9.115], [13.746, 9.187, 0.098], [10.756, 13.755, 4.14], [4.981, 5.737, 10.659], [13.405, 10.623, 4.241], [2.451, 11.926, 0.045], [7.072, 9.814, 0.421], [8.778, 7.331, 12.059], [11.191, 7.862, 2.38], [6.004, 7.175, 5.941], [7.184, 3.558, 7.026], [3.576, 3.578, 7.448], [3.9, 14.418, 3.316], [12.356, 1.248, 7.583], [0.844, 4.86, 10.963], [12.201, 6.425, 13.112], [5.619, 2.698, 1.462], [7.672, 3.465, 12.986], [2.551, 8.209, 12.907], [4.407, 11.88, 10.726], [7.588, 0.374, 4.495], [1.013, 1.164, 5.694], [8.966, 0.089, 8.303], [5.905, 13.092, 6.996], [8.173, 11.061, 10.205], [1.623, 3.88, 3.389], [5.211, 1.272, 9.724], [13.449, 12.855, 12.927], [8.814, 10.546, 4.853], [4.442, 0.126, 13.241], [2.659, 8.313, 8.274], [8.785, 8.0, 8.193], [7.113, 13.274, 1.096], [12.417, 2.69, 4.05]]}}, "structure_relaxed_by_dft": {"cubic_cell_side_angstrom": 14.863, "positions_angstrom": {"Ge": [[8.061, 12.384, 12.815], [4.799, 5.761, 4.315], [6.545, 8.096, 2.023], [12.676, 5.752, 10.929], [3.573, 14.646, 6.181], [6.065, 5.363, 14.512], [10.144, 9.12, 10.489], [14.171, 14.278, 6.697], [10.922, 9.25, 6.93], [11.126, 0.028, 14.321], [14.731, 13.519, 9.004], [5.722, 1.97, 5.499], [6.564, 13.806, 9.873], [9.271, 8.779, 14.677], [2.366, 14.401, 11.802], [7.604, 2.33, 9.373], [7.781, 8.354, 4.202], [1.592, 9.434, 0.364], [6.256, 3.79, 3.826], [2.133, 1.674, 14.666], [13.417, 13.221, 4.58], [5.283, 12.255, 13.495], [1.205, 12.292, 12.615], [2.764, 5.098, 5.586], [6.109, 12.837, 3.672], [7.503, 0.867, 2.037], [11.066, 10.424, 3.238]], "Sb": [[6.047, 9.693, 9.937], [8.908, 4.359, 3.412], [0.086, 5.511, 13.943], [14.169, 2.9, 0.184], [2.245, 12.343, 3.236], [13.954, 10.966, 8.428], [13.88, 6.99, 5.126], [3.041, 3.618, 11.52], [2.231, 8.672, 2.892], [7.967, 4.757, 10.653], [6.291, 10.577, 7.13], [9.884, 6.805, 4.574], [10.372, 4.111, 0.17], [5.956, 7.596, 12.69], [1.139, 2.265, 8.363], [13.089, 0.546, 10.125], [10.743, 13.681, 10.413], [2.401, 14.549, 9.085], [12.635, 4.481, 2.055], [10.96, 5.255, 7.32], [3.841, 9.761, 5.793], [9.784, 2.96, 5.805], [13.703, 12.033, 0.974], [13.526, 9.738, 11.02], [4.206, 6.823, 1.96], [1.591, 9.979, 11.093], [13.512, 4.296, 6.227], [1.031, 6.447, 7.147], [10.803, 12.46, 1.413], [0.346, 6.408, 2.618]], "Se": [[7.906, 6.35, 1.042], [11.422, 11.503, 7.996], [1.051, 1.481, 12.395], [4.695, 10.808, 3.131], [3.092, 3.931, 14.095]], "Te": [[10.015, 1.504, 1.486], [10.315, 11.087, 13.549], [9.115, 0.072, 12.464], [12.003, 2.465, 13.215], [11.034, 3.863, 9.833], [2.176, 12.181, 6.15], [0.081, 14.474, 2.836], [12.86, 7.754, 9.009], [13.867, 9.297, 0.028], [10.945, 13.71, 4.249], [5.12, 5.7, 10.593], [13.586, 10.636, 4.247], [2.538, 11.905, 0.004], [6.779, 9.882, 0.117], [8.847, 7.436, 12.271], [11.328, 7.882, 2.407], [6.111, 7.344, 5.984], [7.212, 3.644, 7.099], [3.587, 3.46, 7.526], [3.959, 14.615, 3.354], [12.284, 1.049, 7.463], [0.534, 5.155, 11.062], [12.201, 6.335, 13.634], [5.729, 2.747, 1.45], [7.656, 3.539, 13.136], [2.567, 8.198, 13.121], [4.458, 11.914, 10.77], [7.831, 0.539, 4.612], [0.992, 1.172, 5.707], [9.003, 0.121, 8.535], [5.985, 13.323, 7.219], [8.405, 11.321, 10.272], [1.744, 4.051, 3.365], [5.291, 1.391, 10.069], [13.65, 13.208, 13.204], [8.931, 10.631, 4.958], [4.46, 0.013, 13.372], [2.559, 8.561, 8.18], [8.873, 8.096, 8.365], [7.155, 13.32, 1.134], [12.483, 2.593, 4.191]]}}, "run_times": ["melt and quench on a learned NEP in LAMMPS, and an anneal on PET-MAD-S 1.6, 6 runs (97 to 103 atoms): 900 to 1,346 s each on 4 vCPUs (AMD EPYC).", "r²SCAN+rVV10 relaxation in VASP, 6 runs (97 to 103 atoms): 828 to 1,877 s each on 16 vCPUs (AMD EPYC, Intel Xeon).", "r²SCAN response to a field in VASP, 2 runs (97 to 103 atoms): 2,304 to 3,425 s each on 16 vCPUs (AMD EPYC).", "r²SCAN+rVV10 force constants in VASP, 2 runs (97 to 103 atoms): 698 to 723 s each on 16 vCPUs (AMD EPYC).", "r²SCAN+rVV10 elastic constants in VASP, 6 runs (97 to 103 atoms): 764 to 1,810 s each on 16 vCPUs (AMD EPYC).", "HSE06 levels in VASP, 4 runs (97 to 103 atoms): 138 to 336 s each on 16 vCPUs (AMD EPYC).", "r²SCAN optical spectrum in VASP, 4 runs (97 to 103 atoms): 615 to 882 s each on 16 vCPUs (AMD EPYC).", "r²SCAN response to a field in VASP, with no result, 2 runs: 69 to 80 s each on 16 vCPUs (AMD EPYC)."]}